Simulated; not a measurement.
{"formula": "Sr6BiFe(BO3)6", "space_group": "R-3", "property": "phonon spectrum", "method": {"name": "harmonic phonons by finite displacements in r²SCAN+U", "program": "The DFT code for the forces and phonopy 4.13 for the interpolation, with our own scripts for the force constants and sums", "known_error": "In our tests of r²SCAN on magnetic insulators, mostly with a U, the highest optical frequency at Γ, without any longitudinal shift, was typically 1% from the measured one and at worst 35% (17 crystals), and the entropy, which lacks the spins' part, up to 22% too low (4)."}, "notes": ["The force constants are from frozen waves at 4 distinct wavevectors, on a superlattice that is at least 15 Å across.", "The LO–TO splitting is from Born charges and ε∞ found by perturbation theory with PBEsol+U, on the crystal as relaxed in PBEsol+U, with a U of 3.5 eV on Fe, so the longitudinal modes and the highest frequency are less sure than the rest.", "The optical frequencies at Γ are without the shift of the longitudinal modes.", "The sums over the modes are given whether or not the crystal survives to each temperature, and leave out anharmonicity, thermal expansion and the spins' part.", "An instability between the calculated wavevectors could be missed, as could a weak one to a uniform strain.", "The Debye temperature is that of a Debye spectrum with the same mean frequency, and can lie far from the usual one, which rests on the sound waves.", "The dispersion's lines are in the reciprocal axes of the conventional cell, and run from Γ up to the wave that doubles the primitive cell. A point with * is interpolated, which is least sure for the lowest branches, and can make a real mode imaginary. At ζ = 0 the longitudinal modes have their shift for that direction. Only the lowest and the highest modes are listed, and … stands for the rest.", "Wavevectors q are in the reciprocal axes of the conventional cell. After ≡ comes the shortest equivalent one.", "The vibrations are calculated without spin–orbit coupling, which can shift them with such heavy atoms.", "The remaining notes are on the crystal's structure and ground state.", "In our tests on oxides, the gap in r²SCAN with a U missed measured ones by 0.5 eV on average, and was about as often too wide as too narrow.", "r²SCAN+U can choose the wrong magnetic order, or give one to a crystal that really has none."], "caution": "The crystal's structure or ground state is in some doubt; see the notes after the results.", "structure": {"cell": {"a": 12.272, "c": 9.237}, "sites": [["Sr", "18f", 0.0428, 0.4706, 0.3056], ["Bi", "3a", 0, 0, 0], ["Fe", "3b", 0, 0, 0.5], ["B", "18f", 0.0573, 0.1951, 0.2435], ["O", "18f", 0.004, 0.2613, 0.1915], ["O", "18f", 0.0349, 0.8678, 0.156], ["O", "18f", 0.0433, 0.1588, 0.3876]], "relaxed_in": "r²SCAN+U (U = 2.5 eV on Fe)", "starting_structure": "a calculated one from the Materials Cloud three-dimensional crystals database, as copied in the data set Massive Atomic Diversity"}, "values": {"has_imaginary_modes": false, "highest_frequency_cm-1": 1358, "optical_frequencies_at_gamma_cm-1": [81, 81, 82, 84, 96, 100, 100, 103, 107, 107, 132, 132, 135, 135, 136, 143, 151, 156, 160, 160, 167, 167, 182, 182, 186, 186, 197, 199, 202, 202, 204, 204, 208, 225, 225, 225, 225, 233, 239, 244, 244, 258, 258, 270, 270, 286, 287, 287, 296, 296, 311, 328, 328, 332, 332, 333, 410, 573, 573, 573, 573, 576, 577, 590, 597, 597, 605, 608, 608, 743, 743, 747, 760, 760, 763, 920, 925, 925, 929, 929, 938, 1175, 1187, 1187, 1196, 1196, 1279, 1297, 1297, 1300, 1300, 1309, 1322], "highest_longitudinal_frequency_at_gamma_cm-1": 1346, "frequencies_at_zone_boundary_cm-1": {"q = (0, 0, 3/2) ≡ (0, 1, 1/2)": [54, 54, 72, 72, 76, 89, 93, 95, 95, 100, 100, 103, 112, 112, 124, 124, 136, 140, 140, 148, 154, 154, 156, 160, 160, 170, 178, 183, 183, 196, 199, 199, 207, 214, 216, 216, 225, 225, 230, 230, 230, 230, 240, 247, 251, 271, 277, 277, 284, 284, 302, 312, 315, 315, 320, 320, 349, 352, 352, 418, 570, 570, 578, 578, 582, 584, 590, 590, 602, 602, 602, 616, 743, 743, 749, 763, 764, 764, 920, 920, 922, 935, 935, 935, 1185, 1185, 1200, 1200, 1218, 1225, 1294, 1294, 1308, 1327, 1327, 1350], "q = (1/2, 0, 1/2)": [57, 63, 68, 72, 81, 84, 85, 90, 93, 104, 107, 116, 117, 122, 125, 126, 136, 140, 143, 144, 147, 150, 157, 161, 174, 176, 178, 185, 185, 191, 193, 194, 204, 212, 216, 219, 224, 227, 228, 233, 238, 239, 244, 247, 253, 264, 269, 272, 287, 288, 292, 297, 314, 324, 327, 333, 339, 348, 359, 411, 568, 571, 572, 577, 578, 580, 591, 593, 599, 606, 610, 612, 743, 745, 752, 760, 762, 762, 921, 923, 924, 932, 932, 936, 1179, 1185, 1201, 1206, 1245, 1248, 1281, 1296, 1303, 1320, 1328, 1352], "q = (0, 1/2, 1) ≡ (1/2, 1/2, 0)": [57, 66, 72, 73, 81, 81, 88, 88, 94, 103, 105, 111, 112, 120, 125, 126, 138, 139, 141, 146, 152, 156, 162, 164, 170, 170, 172, 176, 186, 188, 194, 198, 204, 207, 214, 217, 223, 226, 226, 233, 242, 246, 251, 252, 256, 267, 274, 276, 277, 285, 294, 295, 300, 302, 329, 333, 346, 351, 371, 411, 570, 571, 573, 577, 579, 582, 591, 597, 600, 600, 607, 613, 743, 745, 753, 760, 762, 765, 923, 923, 926, 929, 933, 936, 1174, 1190, 1192, 1192, 1199, 1274, 1288, 1294, 1296, 1327, 1327, 1355]}, "dispersion_cm-1": {"(ζ, 0, 0)": {"ζ = 0": [0, 0, 0, 81, 82, 82, 84, 96, 100, 100, 103, 107, 109, 132, 132, 135, 136, 140, 143, "…", 1297, 1300, 1300, 1309, 1322, 1346], "ζ = 3/4*": [57, 65, 66, 78, 84, 88, 89, 92, 93, 97, 101, 108, 114, 118, 121, "…", 1290, 1301, 1324, 1329, 1355], "ζ = 3/2": [57, 66, 72, 73, 81, 81, 88, 88, 94, 103, 105, 111, 112, 120, 125, "…", 1294, 1296, 1327, 1327, 1355]}, "(ζ, ζ, 0)": {"ζ = 0": [0, 0, 0, 81, 82, 82, 84, 96, 100, 100, 103, 107, 109, 132, 132, 135, 136, 140, 143, "…", 1297, 1300, 1300, 1309, 1322, 1346], "ζ = 1/3*": [48, 50, 72, 75, 81, 88, 89, 92, 92, 98, 104, 108, 112, 118, 123, "…", 1295, 1295, 1321, 1330, 1352], "ζ = 1/2": [57, 66, 72, 73, 81, 81, 88, 88, 94, 103, 105, 111, 112, 120, 125, "…", 1294, 1296, 1327, 1327, 1355]}, "(0, 0, ζ)": {"ζ = 0": [0, 0, 0, 81, 81, 83, 84, 98, 100, 100, 103, 107, 107, 132, 132, 135, 135, 143, 148, 151, 160, 160, 164, "…", 1279, 1297, 1297, 1300, 1300, 1322, 1333], "ζ = 3/4*": [62, 62, 73, 82, 82, 84, 84, 85, 87, 104, 104, 113, 121, 121, 133, 134, 136, 136, 147, 147, 147, 153, 154, 154, "…", 1285, 1285, 1287, 1297, 1324, 1324, 1358], "ζ = 3/2": [54, 54, 72, 72, 76, 89, 93, 95, 95, 100, 100, 103, 112, 112, 124, 124, 136, 140, 140, 148, 154, 154, 156, "…", 1225, 1293, 1293, 1308, 1327, 1327, 1350]}}, "density_of_states": {"bin_width_cm-1": 100, "percent_of_modes": [10, 23, 21, 8, 1, 9, 4, 6, 0, 6, 0, 4, 5, 4]}, "mean_frequency_cm-1": 460, "mean_frequency_by_element_cm-1": {"Sr": 134, "Bi": 103, "Fe": 251, "B": 894, "O": 455}, "debye_temperature_of_the_mean_frequency_K": 882, "widest_gap_cm-1": 235, "branch_groups": [{"branches": 59, "range_cm-1": [0, 384], "kinetic_energy_percent": {"O": 54, "Sr": 30}}, {"branches": 1, "range_cm-1": [410, 418], "kinetic_energy_percent": {"O": 88}}, {"branches": 12, "range_cm-1": [568, 617], "kinetic_energy_percent": {"O": 91}}, {"branches": 6, "range_cm-1": [743, 765], "kinetic_energy_percent": {"B": 78, "O": 22}}, {"branches": 6, "range_cm-1": [920, 938], "kinetic_energy_percent": {"O": 99}}, {"branches": 12, "range_cm-1": [1173, 1358], "kinetic_energy_percent": {"B": 73, "O": 27}}], "zero_point_energy_meV_per_atom": 85.5, "vibrational_free_energy_meV_per_atom": {"50 K": 85, "100 K": 83, "200 K": 73, "298 K": 56, "600 K": -29, "1000 K": -194}, "vibrational_entropy_J_per_K_mol_atoms": {"50 K": 1.6, "100 K": 5.7, "200 K": 13.6, "298 K": 19.8, "600 K": 33.5, "1000 K": 45.1}, "isochoric_heat_capacity_J_per_K_mol_atoms": {"50 K": 3.5, "100 K": 8.6, "200 K": 14.1, "298 K": 17.2, "600 K": 21.7, "1000 K": 23.6}, "isochoric_specific_heat_at_298_K_J_per_g_K": 0.48, "mean_on_site_force_constant_N_per_m": {"Sr": 112, "Bi": 190, "Fe": 249, "B": 612, "O": 291}, "rms_displacement_along_one_axis_at_298_K_Å": {"Sr": 0.088, "Bi": 0.078, "Fe": 0.072, "B": 0.081, "O": 0.099}, "rms_displacement_along_one_axis_at_0_K_Å": {"Sr": 0.041, "Bi": 0.031, "Fe": 0.039, "B": 0.053, "O": 0.061}, "rms_displacement_by_axis_at_298_K_Å": {"Sr": {"c": 0.086, "perpendicular to c": 0.09}, "Bi": {"c": 0.073, "perpendicular to c": 0.081}, "Fe": {"c": 0.068, "perpendicular to c": 0.074}, "B": {"c": 0.078, "perpendicular to c": 0.082}, "O": {"c": 0.093, "perpendicular to c": 0.102}}}, "ground_state": {"method": "r²SCAN+U", "program": "dft", "energy_above_hull_meV_per_atom": 0, "magnetic_order": "ferromagnetic", "kind_of_order_is_decided_in_this_method": false}, "notes_on_the_results": {"notes": ["The zone's boundary is listed only where a wave doubles the cell. The softest mode there has 37% of its kinetic energy on Bi, 35% on Sr and 25% on O, and moves the atoms mostly perpendicular to c.", "The forces are those of its calculated ferromagnetic order at 0 K.", "The remaining notes are on the crystal's structure and ground state.", "The magnetic order is undecided, since the lowest states are too close to rank with confidence. The spins lie 7.7 Å or more apart and hardly couple, so they would be paramagnetic at all but the lowest temperatures."]}, "run_times": {"this_property": ["r²SCAN+U single point, 150 runs (spin-polarised): from 15 s (32 atoms, 4×4×4 k-mesh) to 5.4 min (64 atoms, 32 k-points) on 16 vCPUs, summing to 3.8 h.", "PBEsol+U single point (32 atoms, 3×3×3 k-mesh, spin-polarised): 16 s on 4 vCPUs (AMD EPYC).", "PBEsol+U single point (32 atoms, 100 k-points, spin-polarised): 13 s on 16 vCPUs (AMD EPYC).", "PBEsol+U relaxation (32 atoms, 3×3×3 k-mesh, spin-polarised, 7 steps): 14 s on 16 vCPUs (AMD EPYC).", "PBEsol+U single point with band energies, 3 runs (32 atoms, 100 k-points, spin-polarised): from 18 s (bands at 19 k-points) to 30 s (bands at 52 k-points) on 16 vCPUs (AMD EPYC), summing to 74 s.", "PBEsol+U DFPT permittivity and Born charges with their ground state (32 atoms, 54 k-points, spin-polarised): 6.4 min on 16 vCPUs (AMD EPYC).", "phonopy, phonon spectrum and thermal properties from given force constants (32 atoms): 18 s on 4 vCPUs (Intel Xeon).", "phonopy, phonon density of states from given force constants (32 atoms): 3 s on 4 vCPUs (Intel Xeon).", "phonopy, phonon dispersion from given force constants (32 atoms): 2 s on 4 vCPUs (Intel Xeon).", "Together these used 62 vCPU-hours."]}}